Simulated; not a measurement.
{"formula": "Y2Mn2Ge2C", "space_group": "C2/m", "property": "plasma frequency and Fermi velocity", "method": {"name": "r²SCAN", "program": "The DFT code and BoltzTraP2 26.3.1", "known_error": "In our tests on 28 metals, its plasma frequencies missed the measured ones by 13% in the median and were mostly too high, most of all in the magnets Fe and FeSn, at 1.7 and 2.6 times the measured."}, "notes": ["BoltzTraP2 interpolated the bands from 1224 irreducible k-points. The sums over the Fermi surface are at 300 K, without spin–orbit coupling. The plasma frequency is Drude's, unscreened. All electrons are taken to have one mean free path λ, which isn't calculated. Correlations that make electrons heavier are left out.", "These are the figures of the magnetic order that is given, and can change much with that order.", "The remaining notes are on the crystal's structure and ground state.", "r²SCAN can give a metal moments that are too large, or that the real one lacks, and can choose the wrong order."], "structure": {"cell": {"a": 10.975, "b": 3.895, "c": 7.062, "beta": 126.83}, "sites": [["Y", "4i", 0.4358, 0, 0.7146], ["Mn", "4i", 0.1995, 0, 0.0812], ["Ge", "4i", 0.1455, 0, 0.6744], ["C", "2a", 0, 0, 0]], "relaxed_in": "r²SCAN", "starting_structure": "a calculated one from the Open Quantum Materials Database"}, "values": {"plasma_frequency_eV": 1.77, "rms_fermi_velocity_1e5_m_per_s": 2.25, "resistivity_times_mean_free_path_1e-16_ohm_m2": 37.2, "lowest_plasma_frequency_eV": 0.87, "highest_plasma_frequency_eV": 2.37, "resistivity_times_mean_free_path_along_best_axis_1e-16_ohm_m2": 21.7, "resistivity_times_mean_free_path_along_worst_axis_1e-16_ohm_m2": 131}, "ground_state": {"method": "r²SCAN", "program": "dft", "energy_above_hull_meV_per_atom": 0, "magnetic_order": "antiferromagnetic"}, "notes_on_the_results": {"notes": ["The plasma frequency is 2.37 eV along b, 1.74 at 9° from c and 0.87 at 9° from the normal to the bc plane, with a root mean square of 1.77. On their own k-mesh, these sums have 0.41 states per eV and atom at the Fermi level.", "The resistivity times λ is 21.7 × 10⁻¹⁶ Ω m² along b, 37.4 at 8° from c and 131 at 8° from the normal to the bc plane, with a harmonic mean of 37.2."]}, "run_times": {"this_property": ["r²SCAN single point with band energies, 5 runs (7 atoms, 756 k-points, spin-polarised): from 38 s (bands at 320 k-points) to 76 s (bands at 1,224 k-points) on 16 vCPUs (AMD EPYC), summing to 3.9 min.", "BoltzTraP2, band interpolation and Boltzmann transport, 3 runs (7 atoms, 6 bands): from 3 s (466 irreducible k-points) to 7 s (1,224 irreducible k-points) on 4 vCPUs (AMD EPYC), summing to 14 s.", "Together these used 63 vCPU-minutes."]}}